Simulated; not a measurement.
{"formula": "Ba6PdAg5", "space_group": "Cmmm", "property": "relaxed structure and formation energy", "method": {"name": "r²SCAN", "program": "dft", "known_error": "On alloys and other crystals with few anions or none in our tests, it missed measured formation enthalpies by 0.05 eV per atom and volumes by 1.5% on average. Its competing phases and elements may have used any of our builds. Put on one zero, their energies agreed within 0.13 meV per atom in nine of ten, but about one magnetic run in fifty ended in another state."}, "notes": ["A learned potential took the relaxation's first steps, and DFT finished it. No distortion of lower symmetry was looked for, except any that an order of spins or orbitals brings, so the crystal may be unstable against one.", "The hull is built from a list of measured and predicted phases of these elements, in the same method. Most of those were relaxed by a learned potential and then loosely by DFT, which in a few left the potential's cell as it was.", "In our tests the cohesive energies of 22 transition metals missed by 0.4 eV per atom on average, and a compound carries its elements' errors in proportion.", "The states at the Fermi level are averaged over about 0.1 eV.", "A label such as Ba1 counts that element's sites, in the structure's order.", "The formation energy is relative to bcc Ba, fcc Pd (ferromagnetic in r²SCAN, unlike the real metal; the moments lower that metal by about 10 meV per Pd atom) and fcc Ag.", "Our list of phases has no other structure of this formula, so none was compared."], "structure": {"cell": {"a": 5.711, "b": 17.086, "c": 8.098}, "sites": [["Ba", "4k", 0, 0, 0.2399], ["Ba", "8n", 0, 0.3381, 0.2465], ["Pd", "2b", 0.5, 0, 0], ["Ag", "2c", 0.5, 0, 0.5], ["Ag", "4i", 0, 0.1722, 0], ["Ag", "4j", 0, 0.1668, 0.5]], "relaxed_in": "r²SCAN", "before_relaxation": {"source": "a calculated one from the Alexandria database", "space_group": "Cmmm", "cell": {"a": 5.769, "b": 17.251, "c": 8.239}, "sites": [["Ba", "4k", 0, 0, 0.2402], ["Ba", "8n", 0, 0.3378, 0.2461], ["Pd", "2b", 0.5, 0, 0], ["Ag", "2c", 0.5, 0, 0.5], ["Ag", "4i", 0, 0.1716, 0], ["Ag", "4j", 0, 0.1671, 0.5]]}}, "values": {"formation_energy_eV_per_atom": -0.278, "energy_above_hull_meV_per_atom": 42, "cohesive_energy_eV_per_atom": 2.83, "band_gap_eV": 0.0, "states_at_fermi_level_per_eV_per_atom": 0.82, "unenhanced_sommerfeld_coefficient_mJ_per_K2_per_mol_of_atoms": 1.94, "density_g_per_cm3": 6.18, "volume_Å3_per_atom": 32.92, "magnetic_order": "none", "dimensions_of_bonding": 3, "is_polar": false, "nearest_neighbours_Å": {"Ba–Pd": 3.41, "Ba–Ag": 3.45}, "neighbours": {"Ba1": "2 Pd at 3.45 Å, 6 Ag (2 at 3.53, 2 at 3.54 and 2 at 3.55 Å) and 5 Ba (1 at 3.89 and 4 at 3.98 Å)", "Ba2": "1 Pd at 3.41 Å, 7 Ag at 3.45 to 3.57 Å and 6 Ba at 3.98 to 4.15 Å", "Pd": "8 Ba (4 at 3.41 and 4 at 3.45 Å) [cube]", "Ag1": "8 Ba (4 at 3.45 and 4 at 3.55 Å)", "Ag2": "8 Ba (2 at 3.47, 4 at 3.49 and 2 at 3.53 Å)", "Ag3": "8 Ba (4 at 3.52, 2 at 3.54 and 2 at 3.57 Å)"}, "shortest_distances_of_other_pairs_Å": {"Ag–Ag": 3.9}, "lowest_mixture_of_other_formulas": [{"formula": "BaAg", "space_group": "Pnma", "share_of_atoms": 0.833, "formation_energy_eV_per_atom": -0.267, "structure_is_from": "the Materials Project"}, {"formula": "BaPd", "space_group": "P6_3/mmc", "share_of_atoms": 0.167, "formation_energy_eV_per_atom": -0.589, "structure_is_from": "the Materials Project"}], "energy_above_that_mixture_meV_per_atom": 42}, "notes_on_the_results": {"notes": ["No lower state came from starting with parallel or opposed spins."]}, "run_times": {"relaxation_and_ground_state": ["The learned potential PET-MAD, first guess at the structure, which DFT may not use (12 atoms): 9 s on 4 vCPUs (Intel Xeon).", "r²SCAN single point, 9 runs (12 atoms): from 19 s (72 k-points, light settings) to 51 s (72 k-points, spin-polarised, light settings) on 4 vCPUs (Intel Xeon), summing to 5.4 min.", "r²SCAN single point, 2 runs: 15 s (12 atoms, 216 k-points) and 23 s (24 atoms, 36 k-points, spin-polarised, light settings) on 16 vCPUs.", "r²SCAN relaxation, 2 runs (12 atoms): 15 s (120 k-points, 5 steps) and 32 s (216 k-points, 4 steps) on 16 vCPUs (AMD EPYC).", "r²SCAN single point with band energies (12 atoms, 144 k-points, bands at 118 k-points): 26 s on 16 vCPUs (AMD EPYC).", "Together these used 52 vCPU-minutes."]}}